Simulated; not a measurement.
{"formula": "CaPd3Ti4O12", "space_group": "Im-3", "property": "surface energy and band edges", "of": {"face": "(1 1 0)", "terminations": ["2 O, with O at 0.34 Å beneath it as cut", "2 O, with O at 0.95 Å beneath it as cut"]}, "method": {"name": "r²SCAN on a slab, with HSE06 for the band edges that are marked so", "program": "dft", "known_error": "In our tests on ten faces, ionisation energies were on average 0.4 eV off in HSE06 and 0.8 in r²SCAN, and up to 1.1 and 1.7 too low (MgO), and seven faces' affinities 0.3 and 0.4 eV off on average, and up to 0.9 and 1.2; the surface energy is untested."}, "notes": ["The cut breaks 10.1 Ti–O (1.98 Å), 7.6 Ca–O (2.58 Å) and 2.5 Pd–O (2.04 Å) bonds per nm², besides 7.6 Pd–O (2.86 Å) contacts, for the two new faces together.", "The slab's two sides differ, so its energy and stress are their means, and any pair of numbers is in the order of the terminations.", "The slab is bare and stoichiometric. A learned potential (PET-OMat) chose its cut and starting positions, from which r²SCAN relaxed it, with its middle held. A reconstruction may have been missed.", "The remaining notes are on the crystal's structure and ground state.", "The measured crystal that matches it was made under high pressure, and may be only metastable at normal pressure."], "caution": "Some of these results are doubtful; see the notes after them.", "structure": {"cell": {"a": 7.494}, "sites": [["Ca", "2a", 0, 0, 0], ["Pd", "6b", 0, 0.5, 0.5], ["Ti", "8c", 0.25, 0.25, 0.25], ["O", "24g", 0, 0.179, 0.2947]], "relaxed_in": "r²SCAN", "starting_structure": "a measured one from the Crystallography Open Database", "slab": {"atoms": 60, "thickness_A": 15.9, "surface_cell": {"a": 6.49, "b": 6.49, "gamma": 109.5}}}, "values": {"mean_surface_energy_J_per_m2": 1.06, "ionisation_energy_eV": [5.91, 5.88], "electron_affinity_eV": [5.13, 5.1], "ionisation_energy_hse06_eV": [6.81, 6.66], "electron_affinity_hse06_eV": [4.67, 4.52], "mean_tensile_surface_stress_averaged_over_directions_N_per_m": 2.3, "outer_atoms_move_out_from_slab_middle_A": [{"O": -0.03}, {"O": -0.27}]}, "ground_state": {"method": "r²SCAN", "program": "dft", "energy_above_hull_meV_per_atom": 80, "magnetic_order": "none"}, "notes_on_the_results": {"notes": ["Relaxing forms new Pd–O bonds of 2.17 Å in place of severed ones.", "The surface energy isn't converged with thickness: a thinner slab gives 1.15 J/m².", "The remaining notes are on the crystal's structure and ground state.", "In our tests on compounds of Rh, Ir, Pd, Pt or Au with oxygen or a halogen, so narrow a gap in r²SCAN was typically 45 to 65% narrower than HSE06's, which may itself be too wide."]}, "run_times": {"this_property": ["The learned potential PET-OMat, first guess at the structure, which DFT may not use (20 atoms): 7 s on 4 vCPUs (Intel Xeon).", "The learned potential PET-OMat, screening and relaxations of candidate slabs, 5 runs: from 95 s (at most 128 atoms, 1 face) to 8.7 min (at most 128 atoms, 7 faces) on 16 vCPUs (AMD EPYC), summing to 22 min.", "r²SCAN single point, 22 runs: from 21 s (20 atoms, 165 k-points) to 29 min (160 atoms, 64 k-points, cell with vacuum) on 16 vCPUs, summing to 1.8 h.", "r²SCAN single point, 4 runs: from 33 s (20 atoms, 144 k-points) to 48 s (20 atoms, 240 k-points) on 4 vCPUs, summing to 2.7 min.", "r²SCAN relaxation in a fixed cell, 6 runs (cell with vacuum): from 36 s (40 atoms, 16 k-points, 6 steps) to 4.5 min (160 atoms, 9 k-points, 7 steps) on 16 vCPUs (AMD EPYC), summing to 13 min.", "r²SCAN single point with band energies, 3 runs (cell with vacuum): from 52 s (60 atoms, 25 k-points, bands at 13 k-points) to 4.8 min (160 atoms, 16 k-points, bands at 15 k-points) on 16 vCPUs (AMD EPYC), summing to 9.4 min.", "r²SCAN single point with band energies (20 atoms, 5×5×5 k-mesh, bands at 1 k-point): 9 s on 4 vCPUs (AMD EPYC).", "HSE06 single point with band energies (20 atoms, 5×5×5 k-mesh, bands at 2 k-points): 36 s on 16 vCPUs (AMD EPYC).", "HSE06 single point, 2 runs (9 k-points, cell with vacuum): 73 s (40 atoms) and 7.8 min (100 atoms) on 16 vCPUs.", "Together these used 42 vCPU-hours.", "These runs were for 6 cuts of its faces together."]}}